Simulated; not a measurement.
{"formula": "PdAu5Sn8", "space_group": "I-4", "property": "Mössbauer parameters", "of": {"nucleus": "119Sn"}, "method": {"name": "r²SCAN", "program": "dft", "known_error": "In our tests its isomer shifts missed 27 measured ones by 0.12 mm/s on average, and its splittings were typically a quarter off, and too large for tin(II)."}, "notes": ["The parameters are for atoms at rest. Velocities are for the γ ray of 23.87 keV. The splitting has the sign of eQVzz, for the excited level's tabulated quadrupole moment Q of −132 mb (Stone, IAEA, INDC(NDS)-0833, 2021). A site's number counts its element's sites in the structure's order.", "The isomer shift is against CaSnO₃ or SnO₂, from the density at the nucleus by a straight line that is fitted to the measured shifts of 27 sites. How well it ranks similar crystals hasn't been tested.", "Spin–orbit coupling is left out, which can move the gradients at and beside Au and Sn. In our tests it moved some heavy elements' by next to nothing, and Bi's in Bi₂Se₃ by over half."], "structure": {"cell": {"a": 8.74, "c": 8.43}, "sites": [["Pd", "2a", 0, 0, 0], ["Au", "2c", 0, 0.5, 0.25], ["Au", "8g", 0.1342, 0.2657, 0.5927], ["Sn", "8g", 0.0328, 0.184, 0.284], ["Sn", "8g", 0.087, 0.3141, 0.9216]], "relaxed_in": "r²SCAN", "starting_structure": "a calculated one from the Alexandria database"}, "values": {"sites": {"Sn1": {"isomer_shift_mm_per_s": 2.67, "quadrupole_splitting_mm_per_s": -0.84, "Vzz_1e21_V_per_m2": 9.33, "asymmetry": 0.75, "Vzz_axis": "at right angles to c"}, "Sn2": {"isomer_shift_mm_per_s": 2.71, "quadrupole_splitting_mm_per_s": -0.46, "Vzz_1e21_V_per_m2": 5.42, "asymmetry": 0.45, "Vzz_axis": "at 51° to its shortest bond (to Au)"}}, "mean_isomer_shift_mm_per_s": 2.69}, "ground_state": {"method": "r²SCAN", "program": "dft", "energy_above_hull_meV_per_atom": 142, "magnetic_order": "none"}, "notes_on_the_results": {"notes": ["By Löwdin's projections, Sn1's valence shell holds 1.71 s and 2.46 p electrons, of which the p orbital along the axis of Vzz holds 0.75 electrons, and the two across it 0.85 each on average; Sn2's valence shell holds 1.73 s and 2.45 p electrons, of which the p orbital along the axis of Vzz holds 0.77 electrons, and the two across it 0.84 each on average. These counts move charge from anions to cations, so they compare only between sites with like neighbours, and to about 0.03 electron. In our tests an imbalance of under 0.2 electron followed the gradient poorly. In a few test crystals an s electron was worth about +3.6 mm/s of shift, and a p electron −0.4."]}, "run_times": {"this_property": ["r²SCAN single point with electric field gradients, 2 runs (14 atoms): 15 s (576 k-points) and 27 s (256 k-points) on 16 vCPUs.", "r²SCAN single point (14 atoms, 256 k-points): 33 s on 16 vCPUs (Intel Xeon).", "Together these used 20 vCPU-minutes."]}}